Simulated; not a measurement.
{"formula": "CsBr4Cl", "space_group": "I4_1/amd", "property": "refractive index and optical absorption", "method": {"name": "r²SCAN+rVV10 by independent particles, moved to HSE06's gap, without excitons, local fields, phonons or spin–orbit coupling", "program": "dft", "known_error": "In our tests on 54 crystals with direct gaps over 1.2 eV, it missed the refractive index measured below the gap by 3% on average, while Abbe numbers were about a quarter too high, and absorption near the edge was often only half the measured."}, "notes": ["Local fields, which are strong in a molecule or a molecular ion, would lower the index most along its bonds, and can halve the birefringence.", "The onsets share the error of HSE06's gap. In our tests on 150 semiconductors to which it gave 1 to 4 eV, HSE06 missed the measured gap by 0.3 eV on average, and was up to about 1 eV too narrow in ionic ones.", "Coordinates of k are in the reciprocal axes of the conventional cell.", "The remaining notes are on the crystal's structure and ground state.", "The gap of a halide in r²SCAN+rVV10 is typically 25 to 35% too narrow, by our tests."], "values": {"refractive_index_at_long_wavelengths": 2.56, "electronic_permittivity": 6.55, "refractive_index_at_589_nm": 3.87, "refractive_index_at_589_nm_by_polarisation": {"across c": 4.6, "along c": 1.64}, "birefringence_at_long_wavelengths": 1.302, "birefringence_at_589_nm": 2.962, "abbe_number": null, "onset_of_direct_absorption_at_1_per_μm_eV": 2.37, "onset_above_band_gap_eV": 0.0, "onset_of_direct_absorption_at_10_per_μm_eV": 2.37, "direct_absorption_at_589_nm_per_μm": 0, "efficiency_of_an_ideal_solar_cell_0.5_μm_thick_by_direct_absorption_percent": 15.1}, "structure": {"origin_choice": 2, "cell": {"a": 7.921, "c": 14.158}, "sites": [["Cs", "4a", 0, 0.75, 0.125], ["Br", "16h", 0, 0.0968, 0.6334], ["Cl", "4b", 0, 0.25, 0.375]], "relaxed_in": "r²SCAN+rVV10", "starting_structure": "a calculated one from the Alexandria database"}, "ground_state": {"method": "r²SCAN+rVV10", "program": "dft", "energy_above_hull_meV_per_atom": 65, "magnetic_order": "none"}, "notes_on_the_results": {"notes": ["Every transition is moved up by 0.54 eV, which makes the least direct gap 2.37 eV, as in HSE06. That is also its band gap.", "The transition across r²SCAN+rVV10's least direct gap, at the zone-boundary point k = (0.5, 0.5, 0.5), is allowed: its Kane energy 2|p|²/m is 6.92 eV, as a mean over polarisations (10 across c and 0.00 along c). Several states lie at each end, and the Kane energy is summed over those at one end. Another strong transition lies only 0.05 eV higher, and isn't counted.", "Some polarisation reaches 1 per μm at 2.37 eV, and at 6.76 eV all of them do, a spread of 4.39 eV. By axis, it is first reached at 2.37 eV across c and 6.76 eV along c.", "Up to 9 eV, the mean ε₂, smoothed by 0.1 eV, has peaks of 29 at 2.5 eV and 3.0 at 8.2 eV.", "The mean index doesn't rise from 656 nm to 486, where it is 3.33 and 2.78, so it has no Abbe number.", "Sunlight (AM1.5G) offers 7.9 mA/cm² above the band gap of 2.37 eV, of which a film 500 nm thick on a mirror, with no reflection at its front, absorbs 7.9. With only the radiative loss of a perfect absorber with that gap, a film's efficiency would be 15.1%."]}, "run_times": {"this_property": ["HSE06 single point with band energies (12 atoms, 3×3×3 k-mesh, bands at 7 k-points): 10 s on 16 vCPUs (AMD EPYC).", "r²SCAN+rVV10 single point with independent-particle optics (12 atoms, 36 k-points, 18-point k-mesh for the optics, 120 bands, k·p interpolation between the k-points): 42 s on 4 vCPUs (Intel Xeon).", "r²SCAN+rVV10 single point with independent-particle optics (12 atoms, 36 k-points, 1 k-point for the optics, 26 empty bands): 40 s on 4 vCPUs (Intel Xeon).", "Together these used 8.1 vCPU-minutes."]}}